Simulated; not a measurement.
{"formula": "Cs2AgSbCl6", "space_group": "Fm-3m", "property": "surface energy and band edges", "of": {"face": "(1 0 0)", "terminations": ["AgSbCl4, with Cs2Cl2 at 2.65 Å beneath it as cut", "Cs2Cl2, with AgSbCl4 at 2.65 Å beneath it as cut"]}, "method": {"name": "r²SCAN+rVV10 on a slab, with HSE06 for the band edges that are marked so", "program": "dft", "known_error": "We haven't tested such a face's values against measurement."}, "notes": ["The cut breaks 14.2 Cs–Cl (3.75 Å), 1.8 Ag–Cl (2.67 Å) and 1.8 Sb–Cl (2.64 Å) bonds per nm², for the two new faces together.", "The slab's two sides differ, so its energy and stress are their means, and any pair of numbers is in the order of the terminations.", "The slab is bare and stoichiometric. A learned potential (PET-OMat) chose its cut and starting positions, from which r²SCAN+rVV10 relaxed it, with its middle held. A reconstruction may have been missed.", "The values leave out spin–orbit coupling.", "The remaining notes are on the crystal's structure and ground state.", "r²SCAN+rVV10 puts Cu's and Ag's filled d levels too high, so such a compound's gap is typically 1 to 2 eV too narrow, and can close."], "structure": {"cell": {"a": 10.616}, "sites": [["Cs", "8c", 0.25, 0.25, 0.25], ["Ag", "4a", 0, 0, 0], ["Sb", "4b", 0.5, 0.5, 0.5], ["Cl", "24e", 0.2512, 0, 0]], "relaxed_in": "r²SCAN+rVV10", "starting_structure": "a measured one from the Crystallography Open Database", "slab": {"atoms": 40, "thickness_A": 21.2, "surface_cell": {"a": 7.51, "b": 7.51, "gamma": 90.0}}}, "values": {"mean_surface_energy_J_per_m2": 0.27, "ionisation_energy_eV": null, "electron_affinity_eV": null, "mean_tensile_surface_stress_averaged_over_directions_N_per_m": 0.4, "outer_atoms_move_out_from_slab_middle_A": [{"Ag": -0.05, "Sb": 0.07, "Cl": -0.15}, {"Cl": {"least": 0.01, "greatest": 0.11}, "Cs": -0.36}]}, "ground_state": {"method": "r²SCAN+rVV10", "program": "dft", "energy_above_hull_meV_per_atom": 0, "magnetic_order": "none"}, "notes_on_the_results": {"notes": ["Once relaxed, the slab seems to have an electric field inside, which tilts its levels from one face to the other. So its levels are unreliable, and aren't given as values.", "Another cut of this face gives 0.33 J/m²."]}, "run_times": {"this_property": ["The learned potential PET-OMat, first guess at the structure, which DFT may not use (10 atoms): 7 s on 4 vCPUs (Intel Xeon).", "The learned potential PET-OMat, screening and relaxations of candidate slabs, 3 runs (at most 128 atoms): from 37 s (1 face) to 4.8 min (8 faces) on 16 vCPUs, summing to 6.7 min.", "r²SCAN+rVV10 relaxation in a fixed cell, 10 runs (cell with vacuum): from 16 s (40 atoms, 9 k-points, 2 steps) to 63 s (80 atoms, 6 k-points, 4 steps) on 16 vCPUs (AMD EPYC), summing to 5.5 min.", "r²SCAN+rVV10 single point, 10 runs (cell with vacuum): from 14 s (40 atoms, 9 k-points) to 38 s (80 atoms, 6 k-points) on 16 vCPUs (AMD EPYC), summing to 3.2 min.", "r²SCAN+rVV10 single point, 9 runs: from 8 s (10 atoms, 45 k-points) to 41 s (30 atoms, 6 k-points, cell with vacuum) on 4 vCPUs (AMD EPYC), summing to 4.0 min.", "r²SCAN+rVV10 single point with band energies, 5 runs (cell with vacuum): from 27 s (40 atoms, 9 k-points, bands at 10 k-points) to 86 s (80 atoms, 6 k-points, bands at 14 k-points) on 16 vCPUs (AMD EPYC), summing to 3.9 min.", "r²SCAN+rVV10 single point with band energies (10 atoms, 3×3×3 k-mesh, bands at 1 k-point): 6 s on 4 vCPUs (AMD EPYC).", "HSE06 single point with band energies (10 atoms, 3×3×3 k-mesh, bands at 3 k-points): 12 s on 16 vCPUs (AMD EPYC).", "HSE06 single point, 5 runs (cell with vacuum): from 33 s (30 atoms, 4 k-points) to 86 s (60 atoms, 2 k-points) on 16 vCPUs (AMD EPYC), summing to 4.5 min.", "Together these used 6.7 vCPU-hours.", "These runs were for 5 cuts of its faces together."]}}